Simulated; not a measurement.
{"formula": "AlVO4", "space_group": "P-1", "property": "point defect", "of": {"defect": "Mg on Al's site", "site": ["Al", "2i", 0.4609, 0.383, 0.7101]}, "method": {"name": "HSE06 supercell at one k-point, with the atoms held where r²SCAN left them after a search in PBEsol, and corrected for its size", "program": "VASP 6.6.1, with our DFT code for the band gap and the permittivities, and pydefect 0.10.1 for the correction", "known_error": "Only two deep acceptors' levels were checked, which were 0.06 and 0.13 eV deeper than measured; it binds localised holes less deeply than our study in r²SCAN, by up to 2 eV in the widest gaps."}, "notes": ["This Mg has no valence electron left to give once the defect's charge is −1, so at +1 the further holes are on the host's atoms, some of which may have formed a new bond. Only the nearest neighbours are listed, so longer bonds may be left out.", "The remaining notes are on the crystal's structure and ground state.", "In our tests on thirteen oxides of pentavalent V, the gap in r²SCAN was from 13% narrower than the measured one to 30% wider, and more often wider."], "caution": "Some of these results are doubtful; see the notes after them.", "values": {"host_band_gap_eV": 4.72, "stable_charges": [1, 0, -1], "further_charges_may_be_stable": true, "transition_levels": [{"charges": "+1/0", "above_valence_band_eV": 0.28, "below_conduction_band_eV": 4.44}, {"charges": "0/-1", "above_valence_band_eV": 0.75, "below_conduction_band_eV": 3.96}]}, "structure": {"cell": {"a": 6.523, "b": 7.744, "c": 9.12, "alpha": 96.21, "beta": 107.21, "gamma": 101.43}, "sites": [["Al", "2i", 0.0372, 0.1926, 0.4924], ["Al", "2i", 0.2509, 0.8003, 0.0918], ["Al", "2i", 0.4609, 0.383, 0.7101], ["V", "2i", 0.0029, 0.4963, 0.7552], ["V", "2i", 0.196, 0.1002, 0.8438], ["V", "2i", 0.4831, 0.1997, 0.3751], ["O", "2i", 0.0426, 0.2007, 0.9255], ["O", "2i", 0.0492, 0.0233, 0.6427], ["O", "2i", 0.0492, 0.349, 0.3522], ["O", "2i", 0.1553, 0.3684, 0.6741], ["O", "2i", 0.1594, 0.5976, 0.9319], ["O", "2i", 0.2486, 0.6353, 0.2365], ["O", "2i", 0.2529, 0.7972, 0.5326], ["O", "2i", 0.2577, 0.935, 0.9342], ["O", "2i", 0.3546, 0.2267, 0.5239], ["O", "2i", 0.3582, 0.0093, 0.246], ["O", "2i", 0.4562, 0.2427, 0.8612], ["O", "2i", 0.4778, 0.3818, 0.2852]], "relaxed_in": "r²SCAN", "starting_structure": "a calculated one from the Materials Project"}, "ground_state": {"method": "r²SCAN", "program": "our DFT code", "energy_above_hull_meV_per_atom": 0, "magnetic_order": "none"}, "notes_on_the_results": {"notes": ["Charges from +1 to −1 were calculated, in a supercell of 108 atoms whose images lie 10.7 Å apart. There, at one mean-value k-point, away from Γ, VASP relaxed ten defect structures with PBEsol, and then, with r²SCAN, the best at each charge that the defect held. A relaxation stops, often at its first step in the second functional, once it is predicted to gain under 4 meV more in the first or 8 meV in the second, and that gain is counted. One that runs out of steps may have up to 50 meV left. The size correction (after Kumagai and Oba) uses a static permittivity of 7.8 to 9.4 by axis. Of three sites it is on the one that is lowest at a charge of −1, by 0.13 and 0.20 eV in PBEsol. Its other charges were started only there, and on another site its levels may differ.", "VASP then ran HSE06 on three of the defect's structures and on the perfect cell, with the atoms held. Those are the states that were stable in r²SCAN or might become so, and the hybrid hasn't tested any other charge. The valence-band top is the perfect cell's highest level, moved by r²SCAN's step from its k-point to the true top, and the gap of 4.7 eV is HSE06's by our DFT code.", "As the Fermi level rises through the gap, the defect's charge goes from +1 to 0, then −1. (+1/0) lies 0.28 eV above the valence-band top and 4.44 eV below the conduction-band bottom. (0/−1) lies 0.75 eV above the valence-band top and 3.96 eV below the conduction-band bottom.", "Counting from the valence-band top, the study from r²SCAN's energies, in the same gap, has (0/−1) at 1.16 eV. That study's energy at a charge of 0 isn't plain r²SCAN's, whose self-interaction tends to spread a carrier. The trapped hole's energy is taken from its orbital, as calculated in the same structure without that carrier.", "At a charge of −1, it has 5 O at 1.92 to 2.02 Å, where Al had 5 O at 1.78 to 1.90 Å. At a charge of 0, with one unpaired electron and 84% of the atoms' spin on two O and one V, it has 5 O at 1.95 to 1.99 Å, where Al had 5 O at 1.78 to 1.90 Å. At a charge of +1, it has 5 O at 1.89 to 2.02 Å, where Al had 5 O at 1.78 to 1.90 Å, and lies 0.3 Å off the site, and one O atom has moved 1.0 Å off its site.", "At a charge of +1, HSE06 leaves a force of 1.2 eV/Å, net of any in the perfect cell, on an atom, so that state might gain up to some tenths of an eV by relaxing. With self-interaction taken out, the study in r²SCAN traps a hole 1.16 eV from the valence-band top, at a charge of 0. Methods can differ by half an eV or more on such a carrier, even on one structure.", "No starting structure put a second hole into the first one's distortion, so a state with two may lie lower than any here, which would deepen its level or add one.", "In the study in r²SCAN, the last hole at a charge of +1 is bound hardly more deeply, if at all, than one that traps itself in the perfect crystal, which gains 0.53 eV with its self-interaction avoided. So it may belong or pass to the host, and that charge may not be stable. In such a compound of V, HSE06's gap may be too wide as well as too narrow, and the levels' depths err with it."]}, "run_times": {"this_property": ["Our DFT code, r²SCAN single point (36 atoms, 24 k-points): 8 s on 16 vCPUs (AMD EPYC).", "Our DFT code, HSE06 single point with band energies (36 atoms, 12 k-points, bands at 4 k-points): 3.2 min on 16 vCPUs (AMD EPYC).", "Our DFT code, r²SCAN single point with band energies (36 atoms, 60 k-points, bands at 4 k-points): 13 s on 16 vCPUs (AMD EPYC).", "Our DFT code, r²SCAN DFPT Γ-point phonons, permittivity and Born charges with their ground state (36 atoms, 24 k-points, further k-points of its own for the field's response): 1.7 min on 16 vCPUs (AMD EPYC).", "pydefect, finite-size charge corrections, 17 runs: 2 to 3 s each on 4 vCPUs, summing to 39 s.", "Its runs, timed or not, include those on the perfect crystal, and the semilocal search for the defect's structures."]}}